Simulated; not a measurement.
{"formula": "BaSiP2", "space_group": "I-42d", "property": "effective masses", "method": {"name": "r²SCAN+rVV10 without spin–orbit coupling or phonons, as the bare bands' conductivity masses, averaged over each edge's carriers at 300 K", "program": "The DFT code and BoltzTraP2 26.3.1", "known_error": "In our tests against HSE06 with spin–orbit coupling, r²SCAN's mean masses were 8% off for the electrons of 12 semiconductors and 13% off for the holes of nine, which were mostly too light."}, "notes": ["A carrier's mass is the harmonic mean over directions.", "The distance to the next band is the least at one k-point, among the states within 0.1 eV of the edge."], "caution": "The crystal's structure or ground state is in some doubt; see the notes after the results.", "values": {"electron_mass_mₑ": 0.47, "electron_masses_by_direction_mₑ": {"in the ab plane": 0.4, "along c": 0.71}, "electron_density_of_states_mass_mₑ": 0.47, "effective_density_of_conduction_states_at_300_K_per_cm3": 8e+18, "conduction_bottom_at": "Γ", "distance_to_the_next_conduction_band_eV": 1.81, "hole_mass_mₑ": 0.62, "hole_masses_by_direction_mₑ": {"in the ab plane": 0.95, "along c": 0.36}, "hole_density_of_states_mass_mₑ": 0.65, "effective_density_of_valence_states_at_300_K_per_cm3": 1.3e+19, "valence_top_at": "Γ", "distance_to_the_next_valence_band_eV": 0.83}, "structure": {"cell": {"a": 7.07, "c": 7.798}, "sites": [["Ba", "4a", 0, 0, 0], ["Si", "4b", 0, 0, 0.5], ["P", "8d", 0.355, 0.25, 0.125]], "relaxed_in": "r²SCAN+rVV10", "starting_structure": "a calculated one from the Alexandria database"}, "ground_state": {"method": "r²SCAN+rVV10", "program": "dft", "energy_above_hull_meV_per_atom": 38, "magnetic_order": "none"}, "notes_on_the_results": {"notes": ["The remaining notes are on the crystal's structure and ground state.", "The crystal lies 38 meV per atom above another structure of this formula, one from Alexandria in space group C2/c.", "At its size, the gap in r²SCAN+rVV10 is typically 20 to 40% too narrow, by our tests, and can be under half the real one."]}, "run_times": {"this_property": ["r²SCAN+rVV10 single point with band energies, 3 runs (8 atoms, 5×5×5 k-mesh): from 11 s (bands at 34 k-points) to 16 s (bands at 82 k-points) on 4 vCPUs (AMD EPYC), summing to 40 s.", "r²SCAN+rVV10 single point with band energies, 3 runs (8 atoms, 5×5×5 k-mesh): from 8 s (bands at 114 k-points) to 11 s (bands at 320 k-points) on 16 vCPUs (AMD EPYC), summing to 28 s.", "BoltzTraP2, band interpolation and Boltzmann transport (8 atoms, 2 bands, 242 irreducible k-points): 9 s on 4 vCPUs (AMD EPYC).", "Together these used 11 vCPU-minutes."]}}